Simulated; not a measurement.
{"formula": "Mg4PdSb", "space_group": "C2/c", "property": "orbital make-up of the electronic states", "method": {"name": "r²SCAN, with Löwdin's projections of the states", "program": "our DFT code", "known_error": "In our tests on 61 crystals, our DFT code and VASP agreed within 0.05 eV on a centre and 1 point on a share nine times in ten, but another choice of orbitals often changes a share by 10 to 60% of itself, and typically moves a centre by 0.1 eV, or by 0.3 for an early metal's d and 0.7 for a metal's p."}, "notes": ["Our DFT code projects the states on free atoms' orbitals, made orthogonal by Löwdin's method, and our own script averages over energy, so counts and shares are approximate.", "A shell's centre is the mean energy of the middle 80% of its filled states, over all its element's atoms, and its marks are the means around their 10% and 90% points. Its count includes its share of the bonds, so a formally empty shell has one too.", "Energies are from the Fermi level, and states are counted down to −12 eV, or −17 for Sb 5s and Sb 5p. A shell may have gaps between its marks, so its centre is a mean and needn't be a level. Weight in a distant band can pull a mark far out, and the centre too.", "Densities of states are of both spins, and are converged to about 5%, except beside narrow peaks and in dips. Those at the Fermi level are averaged over about 0.1 eV, so beside a steep edge they take in its tail.", "These states are calculated without spin–orbit coupling, which would split Sb 5p."], "caution": "Some of these results are doubtful; see the notes after them.", "values": {"filled_shells": {"Pd 4d": {"electrons_per_atom": 9.7, "centre_eV": -3.57, "lower_mark_eV": -4.6, "upper_mark_eV": -2.4}, "Sb 5s": {"electrons_per_atom": 1.9, "centre_eV": -9.85, "lower_mark_eV": -10.5, "upper_mark_eV": -5.5}, "Sb 5p": {"electrons_per_atom": 4.8, "centre_eV": -3.22, "lower_mark_eV": -5.2, "upper_mark_eV": -1.3}}, "states_at_the_fermi_level_per_eV_per_atom": 0.27, "mean_states_per_eV_per_atom_in_ranges_from_the_fermi_level": {"−1.5 to 0 eV": 0.33, "−0.3 to 0 eV": 0.27, "0 to 0.3 eV": 0.27, "0 to 1.5 eV": 0.35}, "shares_at_the_fermi_level_percent": {"Sb 5p": 13, "Pd 4d": 4, "Sb 5s": 2, "the rest": 80}, "states_at_the_fermi_level_per_eV_per_atom_of_its_element": {"Pd 4d": 0.071, "Sb 5s": 0.026, "Sb 5p": 0.22}}, "structure": {"cell": {"a": 7.843, "b": 12.603, "c": 5.608, "beta": 104.18}, "sites": [["Mg", "8f", 0.1062, 0.1667, 0.0388], ["Mg", "8f", 0.2164, 0.4306, 0.3992], ["Pd", "4e", 0, 0.0015, 0.25], ["Sb", "4e", 0, 0.6391, 0.25]], "relaxed_in": "r²SCAN", "starting_structure": "a calculated one from the Alexandria database"}, "ground_state": {"method": "r²SCAN", "program": "our DFT code", "energy_above_hull_meV_per_atom": 95, "magnetic_order": "none"}, "notes_on_the_results": {"notes": ["Within 1.5 eV of the Fermi level the density of states, per eV and atom and averaged over about 0.1 eV, is highest (0.50) at the upper end of that range. Within 1.5 eV of the Fermi level it is lowest (0.21) at the lower end of that range.", "The rest of the states lies in shells that aren't named, such as most elements' outer s, or in no orbital, as between the atoms. At the Fermi level it is so large that the named shells are a poor description. Most metals' empty p shells aren't projected on, so their neighbours' counts and shares take in part of that weight."]}, "run_times": {"this_property": ["Our DFT code, r²SCAN single point with density of states (12 atoms, 252 k-points, 1,200-point k-mesh for the density of states): 49 s on 16 vCPUs (AMD EPYC)."]}}